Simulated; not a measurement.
{"formula": "BaPd2Si", "space_group": "Pnma", "property": "Bader charges", "method": {"name": "r²SCAN, with Bader's analysis of the density", "program": "our DFT code", "known_error": "In our tests on over 100 crystals, our DFT code's and VASP's mean charges of an element differed by 0.01 e in the median, and by about 0.3 e at most, in perchlorates, where our DFT code's match a calculation with all the electrons."}, "notes": ["Sites are numbered by element in the order of the structure's list, and are given only where an element's atoms differ by 0.05 e or more.", "A Bader charge is not an oxidation state: in a salt it's usually smaller, and in an alloy it also counts how the atoms share the space.", "Our own script averages the atoms' charges, and gives any maximum of the density on a bond between two like atoms of a non-metal or metalloid to those atoms.", "Electrons between the atoms, as in an electride, count as an atom's unless the density has a maximum there."], "values": {"mean_charges_e": {"Ba": 1.3, "Pd": -0.91, "Si": 0.52}, "charges_of_unlike_sites_e": {"Pd1": -0.83, "Pd2": -1.0}, "mean_basin_volumes_Å3": {"Ba": 26.9, "Pd": 25.8, "Si": 14.5}}, "structure": {"cell": {"a": 7.414, "b": 4.489, "c": 11.173}, "sites": [["Ba", "4c", 0.1571, 0.25, 0.1288], ["Pd", "4c", 0.097, 0.25, 0.4435], ["Pd", "4c", 0.1465, 0.25, 0.8056], ["Si", "4c", 0.45, 0.25, 0.8666]], "relaxed_in": "r²SCAN", "starting_structure": "a calculated one from the Open Quantum Materials Database"}, "ground_state": {"method": "r²SCAN", "program": "our DFT code", "energy_above_hull_meV_per_atom": 4, "magnetic_order": "none"}, "run_times": {"this_property": ["Our DFT code, r²SCAN single point with Bader charges (16 atoms, 240 k-points): 22 s on 16 vCPUs (AMD EPYC)."]}}